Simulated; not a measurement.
{"formula": "Ag2HgGeS4", "space_group": "Pc", "property": "dielectric response", "method": {"name": "r²SCAN perturbation theory, at 0 K", "program": "dft"}, "notes": ["In our tests on crystals that have gaps under 1.5 eV and no Pb or Bi, the electronic permittivity was up to 40% off.", "The indices and the reflectance, at normal incidence, hold well below the gap and above the vibrations, and the polarisability is by Clausius and Mossotti's relation. A single permittivity is a mean over directions, and the single index and the reflectance follow from the mean electronic permittivity. The principal indices are listed lowest first, and the birefringence is their spread.", "Tensors have x along a and y in the plane of a and b, and a Born tensor is that of the atom at its site's listed position, with a row for each direction of the field. An element's sites are numbered in the structure's order.", "The listed frequencies are harmonic, at Γ and transverse, with each degenerate set given once. Stability away from Γ wasn't calculated.", "The static permittivity is for a cell that keeps its shape, so it leaves out any part from a piezoelectric strain.", "The values leave out spin–orbit coupling.", "The remaining notes are on the crystal's structure and ground state.", "r²SCAN puts Cu's and Ag's filled d levels too high, so such a compound's gap is typically 0.6 to 1.1 eV too narrow, and can close."], "caution": "Some of these results are doubtful; see the notes after them.", "structure": {"cell": {"a": 6.661, "b": 6.928, "c": 10.405, "beta": 129.46}, "sites": [["Ag", "2a", 0, 0.1512, 0], ["Ag", "2a", 0.2283, 0.317, 0.7537], ["Hg", "2a", 0.7211, 0.3116, 0.2383], ["Ge", "2a", 0.491, 0.1822, 0.4975], ["S", "2a", 0.1596, 0.1835, 0.5001], ["S", "2a", 0.3676, 0.3322, 0.267], ["S", "2a", 0.6081, 0.1179, 0.9922], ["S", "2a", 0.8278, 0.3295, 0.7285]], "relaxed_in": "r²SCAN", "starting_structure": "a calculated one from the Materials Project"}, "values": {"static_permittivity": 12.8, "electronic_permittivity": 7.34, "ionic_permittivity": 5.47, "refractive_index": 2.71, "principal_refractive_indices": [2.679, 2.699, 2.748], "birefringence": 0.068, "reflectance_below_the_gap": 0.212, "electronic_polarisability_Å3_per_formula_unit": 30.0, "static_permittivity_tensor": [[12.9, 0, -0.3], [0, 13.4, 0], [-0.3, 0, 12.1]], "electronic_permittivity_tensor": [[7.55, 0, -0.03], [0, 7.28, 0], [-0.03, 0, 7.18]], "born_charges_e": [{"site": "Ag1", "mean": 1.12, "tensor": [[1.14, 0.08, 0.01], [-0.07, 0.99, -0.06], [-0.04, -0.02, 1.24]]}, {"site": "Ag2", "mean": 1.09, "tensor": [[1.13, 0.04, 0.06], [-0.01, 1.09, 0.02], [-0.05, -0.11, 1.06]]}, {"site": "Hg", "mean": 2.68, "tensor": [[2.79, -0.06, 0.17], [0.08, 2.78, 0.23], [-0.21, -0.06, 2.48]]}, {"site": "Ge", "mean": 2.98, "tensor": [[3.16, 0.27, -0.45], [-0.25, 2.88, 0.48], [0.53, -0.3, 2.89]]}, {"site": "S1", "mean": -1.98, "tensor": [[-3.05, 0.11, -0.34], [0.16, -1.25, 0.15], [-0.56, 0.3, -1.63]]}, {"site": "S2", "mean": -1.97, "tensor": [[-2.22, -0.24, 0.68], [-0.22, -1.43, 0.4], [0.57, 0.57, -2.26]]}, {"site": "S3", "mean": -1.96, "tensor": [[-1.48, -0.26, 0.16], [-0.35, -2.82, -0.3], [0.13, -0.49, -1.58]]}, {"site": "S4", "mean": -1.96, "tensor": [[-1.47, 0, -0.29], [-0.03, -2.23, -0.74], [-0.36, -0.74, -2.19]]}], "infrared_active_frequencies_cm-1": [23, 24, 30, 31, 36, 38, 39, 42, 55, 56, 58, 59, 61, 68, 82, 108, 113, 121, 124, 139, 148, 191, 198, 203, 209, 215, 222, 225, 228, 232, 240, 249, 255, 257, 266, 273, 278, 349, 352, 358, 360, 366, 368, 371, 379], "permittivity_that_each_adds": [0.19, 0.36, 0.07, 0.04, 0.0, 0.12, 0.13, 0.02, 0.07, 0.36, 0.0, 0.24, 0.06, 0.01, 0.07, 0.63, 0.64, 0.01, 0.37, 0.06, 0.0, 0.01, 0.01, 0.02, 0.06, 0.04, 0.24, 0.17, 0.15, 0.0, 0.16, 0.14, 0.02, 0.13, 0.04, 0.05, 0.02, 0.0, 0.0, 0.09, 0.19, 0.18, 0.05, 0.23, 0.02], "other_optical_frequencies_cm-1": [], "highest_polar_longitudinal_frequency_cm-1": 392}, "ground_state": {"method": "r²SCAN", "program": "dft", "energy_above_hull_meV_per_atom": 0, "magnetic_order": "none"}, "notes_on_the_results": {"notes": ["The k-mesh may be coarse for the vibrations. It wasn't refined further, since a small error in their forces would change the static permittivity by under 4%.", "The least direct gap is only 0.87 eV in r²SCAN, whose gaps are usually too narrow, so the electronic permittivity and the figures that follow from it may be too large. In our tests r²SCAN's ε∞ was 7% above measurement in GaAs, but 29% in Cu₂O, whose band edge has d states.", "Of the 5.47 that the ions add to the mean permittivity, 0.64 comes from the vibration at 113 cm⁻¹ (kinetic energy 35% Ge, 31% S and 26% Ag) and 0.63 from that at 108 cm⁻¹ (41% Ag, 28% Ge and 25% S). The lowest vibration that adds 0.1 or more is at 23 cm⁻¹ (48% Ag and 42% Hg), and adds 0.19. The polar vibrations' mean frequency, weighted by what each adds and taken over inverse squares, is 57 cm⁻¹.", "The lowest optical vibration's kinetic energy is 48% Ag and 42% Hg, and the highest one's 68% S and 32% Ge."], "on_the_method": {"known_error": "In our tests against measurements, in r²SCAN, electronic permittivities over 5, in transition metals' compounds, were typically 16% too high (12 crystals), and static ones under 20 in those compounds were 13% off (10, mostly measured at room temperature)."}}, "run_times": {"this_property": ["r²SCAN DFPT Γ-point phonons, permittivity and Born charges with their ground state (16 atoms, 72 k-points, 294-point k-mesh for the density and further k-points of its own for the field's response): 9.4 min on 16 vCPUs (Intel Xeon)."]}}